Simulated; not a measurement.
{"formula": "La2MnAgN", "space_group": "P4/mmm", "property": "altermagnetism and spin splitting", "method": {"name": "r²SCAN", "program": "dft", "known_error": "Its classing of a given order agreed with a second analysis for all 137 antiferromagnets in our tests, so it is as sure as the calculated order and structure."}, "notes": ["In the calculated order, spins are opposed in all of the Mn–Mn pairs at 3.82 Å and in none at 5.32 Å. The real crystal's pattern can be another.", "The remaining notes are on the crystal's structure and ground state.", "r²SCAN can give a metal moments that are too large, or that the real one lacks, and can choose the wrong order."], "structure": {"cell": {"a": 5.317, "c": 3.818}, "sites": [["La", "2e", 0, 0.5, 0.5], ["Mn", "1a", 0, 0, 0], ["Ag", "1c", 0.5, 0.5, 0], ["N", "1b", 0, 0, 0.5]], "relaxed_in": "r²SCAN", "starting_structure": "a calculated one from the Alexandria database"}, "values": {"is_altermagnet": false, "largest_spin_moment_within_a_sphere_μB": 2.88}, "ground_state": {"method": "r²SCAN", "program": "dft", "energy_above_hull_meV_per_atom": 3, "magnetic_order": "antiferromagnetic"}, "notes_on_the_results": {"notes": ["It isn't an altermagnet, since a translation takes one spin's atoms to the other's, which makes the two spins' bands the same at every k-point. None of the orders that were searched is one."]}}